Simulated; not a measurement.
{"formula": "SrZnMnF6", "space_group": "P312", "property": "phonon spectrum", "method": {"name": "harmonic phonons by finite displacements in r²SCAN+U", "program": "The DFT code for the forces and phonopy 4.13 for the interpolation, with our own scripts for the force constants and sums", "known_error": "In our tests of r²SCAN on magnetic insulators, mostly with a U, the highest optical frequency at Γ, without any longitudinal shift, was typically 1% from the measured one and at worst 35% (17 crystals), and the entropy, which lacks the spins' part, up to 22% too low (4)."}, "notes": ["The force constants are from frozen waves at 4 distinct wavevectors, on a superlattice that is at least 10 Å across.", "The LO–TO splitting is from Born charges and ε∞ found by perturbation theory with PBEsol+U, on the crystal as relaxed in PBEsol+U, with a U of 3.9 eV on Mn, so the longitudinal modes and the highest frequency are less sure than the rest.", "The optical frequencies at Γ are without the shift of the longitudinal modes.", "The sums over the modes are given whether or not the crystal survives to each temperature, and leave out anharmonicity, thermal expansion and the spins' part.", "An instability between the calculated wavevectors could be missed, as could a weak one to a uniform strain.", "The Debye temperature is that of a Debye spectrum with the same mean frequency, and can lie far from the usual one, which rests on the sound waves.", "The dispersion's lines are in the reciprocal axes of the conventional cell, and run from Γ up to the wave that doubles the primitive cell. A point with * is interpolated, which is least sure for the lowest branches, and can make a real mode imaginary. At ζ = 0 the longitudinal modes have their shift for that direction.", "The remaining notes are on the crystal's structure and ground state.", "In our tests on five chlorides and bromides, the gap in r²SCAN with a U was up to 1.5 eV too narrow. We have tested no fluoride, whose gap may be several eV too narrow.", "r²SCAN+U can choose the wrong magnetic order, or give one to a crystal that really has none."], "caution": "The crystal's structure or ground state is in some doubt; see the notes after the results.", "structure": {"cell": {"a": 5.428, "c": 5.188}, "sites": [["Sr", "1a", 0, 0, 0], ["Zn", "1d", "1/3", "2/3", 0.5], ["Mn", "1f", "2/3", "1/3", 0.5], ["F", "6l", 0.0114, 0.3654, 0.283]], "relaxed_in": "r²SCAN+U (U = 1.7 eV on Mn)", "starting_structure": "a calculated one from the Alexandria database"}, "values": {"has_imaginary_modes": false, "highest_frequency_cm-1": 456, "optical_frequencies_at_gamma_cm-1": [79, 114, 120, 120, 138, 138, 172, 172, 202, 222, 230, 230, 250, 250, 296, 296, 317, 317, 331, 338, 392, 392, 397, 436], "highest_longitudinal_frequency_at_gamma_cm-1": 456, "frequencies_at_zone_boundary_cm-1": {"L": [21, 60, 81, 91, 100, 113, 129, 134, 141, 148, 187, 190, 227, 230, 238, 246, 262, 302, 317, 327, 346, 351, 352, 370, 415, 418, 432], "M": [47, 61, 84, 92, 103, 109, 126, 148, 150, 174, 180, 188, 195, 213, 243, 252, 253, 290, 327, 327, 333, 339, 365, 386, 417, 432, 442], "A": [80, 80, 91, 93, 93, 115, 115, 120, 162, 179, 180, 180, 204, 229, 229, 247, 247, 296, 296, 325, 325, 335, 388, 388, 393, 443, 451]}, "dispersion_cm-1": {"(ζ, 0, 0)": {"ζ = 0": [0, 0, 0, 79, 114, 120, 122, 138, 155, 172, 185, 202, 222, 230, 230, 250, 250, 296, 297, 317, 331, 338, 392, 392, 397, 436, 453], "ζ = 1/4*": [31, 52, 82, 86, 94, 121, 128, 130, 136, 170, 187, 202, 206, 224, 240, 251, 254, 290, 309, 321, 335, 337, 381, 389, 407, 432, 450], "ζ = 1/2": [47, 61, 84, 92, 103, 109, 126, 148, 150, 174, 180, 188, 195, 213, 243, 252, 253, 290, 327, 327, 333, 339, 365, 386, 417, 432, 442]}, "(ζ, ζ, 0)": {"ζ = 0": [0, 0, 0, 79, 114, 120, 122, 138, 155, 172, 185, 202, 222, 230, 230, 250, 250, 296, 297, 317, 331, 338, 392, 392, 397, 436, 453], "ζ = 1/3*": [54, 66, 75, 83, 87, 109, 137, 151, 162, 178, 181, 198, 200, 202, 230, 231, 272, 291, 318, 334, 335, 341, 371, 378, 422, 431, 439], "ζ = 1/2": [47, 61, 84, 92, 103, 109, 126, 148, 150, 174, 180, 188, 195, 213, 243, 252, 253, 290, 327, 327, 333, 339, 365, 386, 417, 432, 442]}, "(0, 0, ζ)": {"ζ = 0": [0, 0, 0, 102, 120, 120, 129, 138, 138, 172, 172, 202, 224, 230, 230, 249, 249, 296, 296, 317, 317, 332, 392, 392, 397, 436, 456], "ζ = 1/4*": [47, 47, 64, 107, 111, 111, 129, 131, 141, 174, 177, 190, 219, 230, 231, 247, 248, 296, 297, 321, 322, 333, 390, 390, 395, 439, 454], "ζ = 1/2": [80, 80, 91, 93, 93, 115, 115, 120, 162, 179, 180, 180, 204, 229, 229, 247, 247, 296, 296, 325, 325, 335, 388, 388, 393, 443, 451]}}, "density_of_states": {"bin_width_cm-1": 25, "percent_of_modes": [0, 2, 6, 8, 8, 8, 5, 7, 7, 8, 3, 4, 5, 10, 3, 5, 5, 6, 0]}, "mean_frequency_cm-1": 232, "mean_frequency_by_element_cm-1": {"Sr": 135, "Zn": 190, "Mn": 207, "F": 259}, "debye_temperature_of_the_mean_frequency_K": 444, "widest_gap_cm-1": 0, "zero_point_energy_meV_per_atom": 43.1, "vibrational_free_energy_meV_per_atom": {"50 K": 43, "100 K": 40, "200 K": 25, "298 K": 1, "600 K": -114, "1000 K": -325}, "vibrational_entropy_J_per_K_mol_atoms": {"50 K": 2.7, "100 K": 8.5, "200 K": 19.5, "298 K": 27.8, "600 K": 44.1, "1000 K": 56.6}, "isochoric_heat_capacity_J_per_K_mol_atoms": {"50 K": 5.2, "100 K": 12.0, "200 K": 19.4, "298 K": 22.1, "600 K": 24.2, "1000 K": 24.7}, "isochoric_specific_heat_at_298_K_J_per_g_K": 0.617, "mean_on_site_force_constant_N_per_m": {"Sr": 119, "Zn": 182, "Mn": 179, "F": 90}, "rms_displacement_along_one_axis_at_298_K_Å": {"Sr": 0.103, "Zn": 0.103, "Mn": 0.104, "F": 0.136}, "rms_displacement_along_one_axis_at_0_K_Å": {"Sr": 0.043, "Zn": 0.045, "Mn": 0.047, "F": 0.069}, "rms_displacement_by_axis_at_298_K_Å": {"Sr": {"c": 0.087, "perpendicular to c": 0.11}, "Zn": {"c": 0.119, "perpendicular to c": 0.095}, "Mn": {"c": 0.119, "perpendicular to c": 0.096}, "F": {"c": 0.144, "perpendicular to c": 0.132}}}, "ground_state": {"method": "r²SCAN+U", "program": "dft", "energy_above_hull_meV_per_atom": 27, "magnetic_order": "ferromagnetic", "kind_of_order_is_decided_in_this_method": false}, "notes_on_the_results": {"notes": ["The zone's boundary is listed only where a wave doubles the cell. The softest mode there has 47% of its kinetic energy on Sr, 27% on F, 15% on Mn and 12% on Zn, and moves the atoms mostly perpendicular to c. Sr moves furthest.", "The spectrum has no gap wider than 6 cm⁻¹.", "The forces are those of its calculated ferromagnetic order at 0 K.", "The remaining notes are on the crystal's structure and ground state.", "The magnetic order is undecided, since the lowest states are too close to rank with confidence.", "The gap depends on the order: in r²SCAN+U and on the same k-points, another state, with opposed spins and no net moment, has a gap that is 0.17 eV wider."]}, "run_times": {"this_property": ["r²SCAN+U single point, 13 runs (9 atoms, 96 k-points, spin-polarised): 18 to 30 s each on 4 vCPUs (AMD EPYC), summing to 5.8 min.", "r²SCAN+U single point, 34 runs (18 atoms, 48 k-points, spin-polarised): 13 to 19 s each on 16 vCPUs (AMD EPYC), summing to 9.2 min.", "PBEsol+U single point, 2 runs (9 atoms, spin-polarised): 8 s (81 k-points) and 14 s (7×7×7 k-mesh) on 4 vCPUs (AMD EPYC).", "PBEsol+U relaxation (9 atoms, 81 k-points, spin-polarised, 5 steps): 16 s on 4 vCPUs (AMD EPYC).", "PBEsol+U single point with band energies, 3 runs (9 atoms, 7×7×7 k-mesh, spin-polarised): from 16 s (bands at 12 k-points) to 22 s (bands at 66 k-points) on 4 vCPUs (AMD EPYC), summing to 56 s.", "PBEsol+U DFPT permittivity and Born charges with their ground state (9 atoms, 81 k-points, further k-points of its own for the field's response, spin-polarised): 34 s on 4 vCPUs (AMD EPYC).", "phonopy, phonon spectrum and thermal properties from given force constants (9 atoms): 3 s on 4 vCPUs (AMD EPYC).", "phonopy, phonon density of states from given force constants (9 atoms): 3 s on 4 vCPUs (AMD EPYC).", "phonopy, phonon dispersion from given force constants (9 atoms): 1 s on 4 vCPUs (AMD EPYC).", "Together these used 3.0 vCPU-hours."]}}